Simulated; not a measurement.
{"formula": "CsTlTiTe3", "space_group": "C2/c", "property": "relaxed structure and formation energy", "method": {"name": "r²SCAN+rVV10", "program": "our DFT code"}, "notes": ["A learned potential took the relaxation's first steps, and DFT finished it. No distortion of lower symmetry was looked for, except any that an order of spins or orbitals brings, so the crystal may be unstable against one.", "The values with spin–orbit coupling rest on a further run, with no atom moved. All the others leave it out. In our tests on six compounds, our DFT code and VASP differed by 0.01 eV per atom on average in the coupling's effect on the formation energy.", "The hull is built from a list of measured and predicted phases of these elements, in the same method. Most of those were relaxed by a learned potential and then loosely by DFT, which in a few left the potential's cell as it was.", "In our tests the cohesive energies of 22 transition metals missed by 0.4 eV per atom on average, and a compound carries its elements' errors in proportion.", "Without spin–orbit coupling, which lowers free atoms of Tl, Pb, Bi and Po, the cohesive energy is too high.", "A label such as Te1 counts that element's sites, in the structure's order.", "The formation energy is relative to bcc Cs, hcp Tl, ω-Ti (lower in r²SCAN+rVV10 than its usual form) and trigonal Te.", "Our list of phases has no other structure of this formula, so none was compared.", "Without spin–orbit coupling, a narrow gap in r²SCAN+rVV10 of a compound of Sb, Te, Hg or Tl can be too wide as well as too narrow."], "caution": "Some of these results are doubtful; see the notes after them.", "values": {"formation_energy_eV_per_atom": -0.818, "energy_above_hull_meV_per_atom": 51, "cohesive_energy_eV_per_atom": 3.41, "band_gap_eV": 0.64, "gap_is_direct": false, "least_direct_gap_eV": 0.74, "density_g_per_cm3": 5.62, "volume_Å3_per_atom": 37.83, "magnetic_order": "none", "formation_energy_with_spin_orbit_eV_per_atom": -0.796, "band_gap_with_spin_orbit_eV": 0.6, "least_direct_gap_with_spin_orbit_eV": 0.7, "dimensions_of_bonding": 3, "is_polar": false, "nearest_neighbours_Å": {"Ti–Te": 2.59, "Tl–Te": 3.25, "Cs–Te": 3.79}, "neighbours": {"Cs": "8 Te at 3.79 to 4.15 Å [distorted CsTe₈ cube]", "Tl": "5 Te (2 at 3.25, 2 at 3.38 and 1 at 3.39 Å)", "Ti": "5 Te (1 at 2.59, 2 at 2.68 and 2 at 2.83 Å) [TiTe₅ trigonal bipyramid]", "Te1": "1 Ti at 2.59 Å, 1 Tl at 3.39 Å and 4 Cs (2 at 3.79 and 2 at 3.95 Å)", "Te2": "2 Ti at 2.68 and 2.83 Å (92° apart), 2 Tl at 3.25 and 3.38 Å and 2 Cs at 4.07 and 4.15 Å"}, "shortest_distances_of_other_pairs_Å": {"Ti–Ti": 3.96}, "lowest_mixture_of_other_formulas": [{"formula": "Cs2TiTe3", "space_group": "Cmcm", "share_of_atoms": 0.5, "formation_energy_eV_per_atom": -1.151, "structure_is_by_analogy": true}, {"formula": "TiTe2", "space_group": "P-3m1", "share_of_atoms": 0.25, "formation_energy_eV_per_atom": -0.83, "structure_is_from": "the Materials Project"}, {"formula": "Tl2Te", "space_group": "C2/c", "share_of_atoms": 0.25, "formation_energy_eV_per_atom": -0.342, "structure_is_from": "the Materials Project"}], "energy_above_that_mixture_meV_per_atom": 51}, "structure": {"cell": {"a": 7.745, "b": 16.683, "c": 7.363, "beta": 107.36}, "sites": [["Cs", "4e", 0, 0.247, 0.25], ["Tl", "4e", 0, 0.9029, 0.25], ["Ti", "4e", 0, 0.544, 0.25], ["Te", "4e", 0, 0.6995, 0.25], ["Te", "8f", 0.2333, 0.4563, 0.5186]], "relaxed_in": "r²SCAN+rVV10", "before_relaxation": {"source": "a calculated one from the Alexandria database", "space_group": "C2/c", "cell": {"a": 8.219, "b": 16.184, "c": 7.555, "beta": 101.63}, "sites": [["Cs", "4e", 0, 0.2488, 0.25], ["Tl", "4e", 0, 0.915, 0.25], ["Ti", "4e", 0, 0.5475, 0.25], ["Te", "4e", 0, 0.708, 0.25], ["Te", "8f", 0.218, 0.4628, 0.5022]]}}, "notes_on_the_results": {"notes": ["With a gap as narrow as this crystal's, r²SCAN+rVV10 can put the wrong valley lowest, as it does in Ge.", "Through its 5 Te, Tl shares edges with 2 Tl and 2 Ti, and corners with 5 Ti. Through its 5 Te, Ti shares edges with 2 Tl and 2 Ti, and corners with 5 Tl. That count leaves out Cs.", "No moments survive from a start with parallel spins.", "The band gap is indirect, from a point near k = (0.33, 0.07, −0.03) to a point near k = (0.62, 0, −0.34). The least direct gap lies at a point near k = (0.59, 0, −0.29). Here k is in the reciprocal axes of the conventional cell.", "Spin–orbit coupling changes the gap by at most a third, and on average narrows the direct gaps by under a third of the least one, so the bands are taken not to be inverted by it."], "on_the_method": {"known_error": "On compounds with a large volume per atom in our tests, it missed measured formation enthalpies by 0.06 eV per atom and volumes by 1.7% on average. Its competing phases and elements may have used any of our builds. Put on one zero, their energies agreed within 0.13 meV per atom in nine of ten, but about one magnetic run in fifty ended in another state."}}, "run_times": {"relaxation_and_ground_state": ["The learned potential PET-MAD, first guess at the structure, which DFT may not use (12 atoms): 10 s on 4 vCPUs (Intel Xeon).", "Our DFT code, r²SCAN+rVV10 single point, 2 runs (12 atoms): 18 s (32 k-points) and 34 s (3×3×3 k-mesh, spin-polarised) on 4 vCPUs (Intel Xeon).", "Our DFT code, r²SCAN+rVV10 single point (12 atoms, 160 k-points): 14 s on 16 vCPUs (Intel Xeon).", "Our DFT code, r²SCAN+rVV10 relaxation, 3 runs (12 atoms): from 12 s (40 k-points, 2 steps) to 36 s (108 k-points, 2 steps) on 16 vCPUs (Intel Xeon), summing to 75 s.", "Our DFT code, r²SCAN+rVV10 single point with band energies, 3 runs (12 atoms, 60 k-points): from 9 s (bands at 26 k-points) to 53 s (bands at 114 k-points) on 16 vCPUs (Intel Xeon), summing to 74 s.", "Our DFT code, r²SCAN+rVV10+SOC single point with band energies, 2 runs (12 atoms, 32 k-points): 29 s (bands at 13 k-points) and 39 s (with a search for the band edges over many further k-points) on 16 vCPUs (Intel Xeon).", "Together these used 66 vCPU-minutes."]}}